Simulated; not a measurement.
{"formula": "La8Ga2Bi", "space_group": "C2/m", "property": "electric field gradients and quadrupole couplings", "method": {"name": "r²SCAN", "program": "dft", "known_error": "In our tests on 74 crystals, 83 quadrupole couplings of various elements lay typically 10% from the measured ones, and within 25% four times in five, though small ones can be far off."}, "notes": ["The gradients are for atoms at rest. Vzz is the tensor's principal value of largest size. A coupling is the size of eQVzz/h, for the isotope's tabulated quadrupole moment Q (Stone, IAEA, INDC(NDS)-0833, 2021, and for Bi arXiv:2503.19488). A site's number counts its element's sites in the structure's order. The gradients are calculated with harder PAW data than usual, which can change the gradients at elements other than Bi by about a tenth.", "Spin–orbit coupling is left out, which can move the gradients at and beside Bi. In our tests it moved some heavy elements' by next to nothing, and Bi's in Bi₂Se₃ by over half."], "caution": "Some of these results are doubtful; see the notes after them.", "values": {"sites": {"La1": {"Vzz_1e21_V_per_m2": -12.6, "asymmetry": 0.48, "isotope": "139La", "quadrupole_coupling_size_MHz": 62.6, "highest_NQR_line_MHz": 13.1}, "La2": {"Vzz_1e21_V_per_m2": -15.1, "asymmetry": 0.51, "isotope": "139La", "quadrupole_coupling_size_MHz": 75.4, "highest_NQR_line_MHz": 15.7}, "La3": {"Vzz_1e21_V_per_m2": -11.1, "asymmetry": 0.05, "isotope": "139La", "quadrupole_coupling_size_MHz": 55.5, "highest_NQR_line_MHz": 11.9}, "La4": {"Vzz_1e21_V_per_m2": -13.4, "asymmetry": 0.44, "isotope": "139La", "quadrupole_coupling_size_MHz": 66.7, "highest_NQR_line_MHz": 14.0}, "Ga": {"Vzz_1e21_V_per_m2": 2.19, "asymmetry": 0.35, "isotope": "69Ga", "quadrupole_coupling_size_MHz": 9.04, "highest_NQR_line_MHz": 4.61}, "Bi": {"Vzz_1e21_V_per_m2": -10.6, "asymmetry": 0.85, "Vzz_axis": "towards a neighbouring La", "isotope": "209Bi", "quadrupole_coupling_size_MHz": 108, "highest_NQR_line_MHz": 16.9}}}, "structure": {"cell": {"a": 18.049, "b": 4.926, "c": 8.381, "beta": 111.19}, "sites": [["La", "4i", 0.1111, 0, 0.44], ["La", "4i", 0.172, 0, 0.9259], ["La", "4i", 0.3356, 0, 0.74], ["La", "4i", 0.4431, 0, 0.2629], ["Ga", "4i", 0.2815, 0, 0.3204], ["Bi", "2a", 0, 0, 0]], "relaxed_in": "r²SCAN", "starting_structure": "a calculated one from the Alexandria database"}, "ground_state": {"method": "r²SCAN", "program": "dft", "energy_above_hull_meV_per_atom": 67, "magnetic_order": "none"}, "notes_on_the_results": {"notes": ["By Löwdin's projections, Bi's p orbital along the axis of Vzz holds 1.19 electrons, and the two across it 1.22 each on average. These counts move charge from anions to cations, so they compare only between sites with like neighbours, and to about 0.03 electron. In our tests an imbalance of under 0.2 electron followed the gradient poorly.", "At La1, La2, La3, La4 and Ga, a coarser mesh of k-points may change the gradient by up to a quarter, or by 0.04 × 10²¹ V/m² where it is small.", "Where the asymmetry is near 1, Vzz's sign and axis say little."]}, "run_times": {"this_property": ["r²SCAN single point with electric field gradients, 2 runs (11 atoms, 800 eV cutoff): 67 s (288 k-points) and 96 s (648 k-points) on 16 vCPUs (AMD EPYC).", "r²SCAN single point (11 atoms, 288 k-points): 23 s on 16 vCPUs (AMD EPYC).", "Together these used 50 vCPU-minutes."]}}